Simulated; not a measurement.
{"formula": "BaV2O6", "space_group": "C222", "property": "point defect", "of": {"defect": "O vacancy", "site": ["O", "8l", 0.1671, 0.001, 0.7005]}, "method": {"name": "r²SCAN supercell at one k-point, searched from several starting structures in PBEsol, corrected for its size, and set against HSE06's band edges", "program": "VASP 6.6.1, with our DFT code for the band edges and the permittivity, and pydefect 0.10.1 for the correction", "known_error": "Seven anion vacancies' levels were 0.6 eV from measured ones on average; formation energies were 0.5 eV off for Schottky and Frenkel pairs, nearly all in halides, and a like calculation of neutral oxygen vacancies was 0.8 eV off."}, "notes": ["Only the nearest neighbours are listed, so longer bonds may be left out. In such a compound of V, HSE06's gap may be too wide as well as too narrow, and the levels' depths err with it. The edges' error also passes into the formation energies of charged states, and of those with a shallow or localised carrier.", "The remaining notes are on the crystal's structure and ground state.", "In our tests on thirteen oxides of pentavalent V, the gap in r²SCAN was from 13% narrower than the measured one to 30% wider, and more often wider."], "caution": "Some of these results are doubtful; see the notes after them.", "structure": {"cell": {"a": 8.479, "b": 12.667, "c": 7.929}, "sites": [["Ba", "2a", 0, 0, 0], ["Ba", "4h", 0, 0.1638, 0.5], ["V", "4k", 0.25, 0.25, 0.9346], ["V", "8l", 0.176, 0.4265, 0.2599], ["O", "4j", 0, 0.5, 0.2464], ["O", "8l", 0.094, 0.2257, 0.8178], ["O", "8l", 0.1671, 0.001, 0.7005], ["O", "8l", 0.1686, 0.3402, 0.4124], ["O", "8l", 0.2244, 0.3668, 0.0615]], "relaxed_in": "r²SCAN", "starting_structure": "a calculated one from the Materials Project"}, "values": {"host_band_gap_eV": 4.34, "stable_charges": [2, 1, 0], "further_charges_may_be_stable": true, "transition_levels": [{"charges": "+2/+1", "above_valence_band_eV": 2.93, "below_conduction_band_eV": 1.41, "kind": "electron localised at the defect"}, {"charges": "+1/0", "above_valence_band_eV": null, "below_conduction_band_eV": null}], "formation_energy_with_fermi_level_at_valence_band_top_eV": {"+2": -4.72, "+1": -1.79, "0": null}, "formation_energy_with_fermi_level_in_mid_gap_eV": -0.38, "growth_for_these_energies": {"favours_the_defect": "most", "chemical_potentials_from_elements_at_0_K_eV": {"O": -1.47}, "in_equilibrium_with": ["solid Ba₂V₂O₇ from the Materials Project", "solid BaV₃O₈ from the Materials Project"]}, "opposite_growth": {"chemical_potentials_from_elements_at_0_K_eV": {"O": -1.1}, "in_equilibrium_with": ["O₂ gas at 1000 K and 1 bar"], "adds_to_formation_energy_eV": 0.37}, "unpaired_electrons": {"+2": 0, "+1": 1}, "capture_of_a_carrier": {"charge_before": 1, "captures": "hole", "zero_phonon_line_eV": 2.93, "relaxation_energy_eV": 0.99, "mean_phonon_energy_meV": 92, "huang_rhys_factor": 10.8, "classical_barrier_to_nonradiative_capture_eV": 0.95, "emission_peak_if_radiative_eV": 1.94, "emission_width_at_300_K_eV": 0.73}}, "ground_state": {"method": "r²SCAN", "program": "our DFT code", "energy_above_hull_meV_per_atom": 0, "magnetic_order": "none"}, "notes_on_the_results": {"notes": ["Charges from +2 to 0 were calculated, in a supercell of 81 atoms whose images lie 11.0 Å apart. There, at one mean-value k-point, away from Γ, VASP relaxed six defect structures with PBEsol, and then, with r²SCAN, the best at each charge that the defect held. A relaxation stops, often at its first step in the second functional, once it is predicted to gain under 4 meV more in the first or 8 meV in the second, and that gain is counted. One that runs out of steps may have up to 50 meV left. The size correction (after Kumagai and Oba) uses a static permittivity taken as 8 to 32 by axis. In our DFT code's perturbation theory with r²SCAN a polar vibration is too near zero in frequency to fix the permittivity, and that vibration is taken as real and very soft. Of two sites it is on the one that is lowest at a charge of +2, by 0.49 eV in PBEsol. Its other charges were started only there, and on another site its levels may differ. Of the five sites that O has, only three were calculated.", "Aligned by the mean electrostatic potential, HSE06's valence-band top lies 0.72 eV below r²SCAN's, and its conduction-band bottom 0.52 eV above r²SCAN's, whose gap is 3.10 eV with the supercell's settings. Unless it is said below, a deep level stays put while those edges move, so its depth changes by that edge's shift.", "At the level (+2/+1) the electron is localised on a single V (one with 4 O neighbours). Its energy is taken from the orbital that it fills, in the distorted cell with that orbital empty, since r²SCAN would spread it out, and moves with the conduction-band bottom from r²SCAN to HSE06. The level (+1/0) isn't given: a further electron may well be held like the one before it, but this method can't show how deeply. It isn't known whether the defect can turn negative.", "At a charge of +2, one V atom nearby moves 1.1 Å away from the site, and then has 4 O at 1.62 to 1.80 Å. At a charge of +1 the defect has the localised electron. 70% of its orbital is on one V, with 6% on another V nearby. The first V's 4 bonds to O, of 1.62 to 1.80 Å, lengthen by between 0.01 and 0.10 Å.", "At a charge of +1 the defect can capture a hole from the valence-band top, which frees 2.93 eV. The atoms then move, by 2.6 amu^½ Å in mass-weighted distance, and give 0.99 eV to phonons, so the emission peaks at 1.94 eV. Of that relaxation, 0.44 eV is the correction for the cell's size, mostly for the ions' polarisation beyond it. The motion and its forces are only those within the cell. By the forces that set off that motion, the phonons' mean energy is 92 meV, and so the Huang–Rhys factor is 11. That makes the band 0.71 eV wide at half its height in the cold, and 0.73 eV at 300 K. The two states' parabolas cross 0.95 eV up, which is the classical barrier to capture without light. Any error in HSE06's gap passes into these energies. Stiff modes rule the phonons' mean energy, so the Huang–Rhys factor is a lower bound. In our tests in GaN, this method's emission peaks were 0.15 to 0.9 eV too low.", "It didn't settle on every site, so a lower one may have been missed.", "Whether the perfect crystal traps an electron as deeply isn't known.", "These numbers aren't settled, and are only for information. With the Fermi level at the valence-band top, the formation energy came out at 2.38 eV or less at a charge of 0. A bound isn't a run's energy, but that of the next charge with a weakly bound carrier added.", "O₂ is taken as no richer than at 1000 K and 1 bar, and all else is at 0 K. With the Fermi level less than 2.36 eV above the valence-band top its energy is below zero, so it would form until it had pushed the Fermi level back.", "The remaining notes are on the crystal's structure and ground state.", "Only estimates put some other structures of this formula higher, so one may still be lower. They rest partly on a stored DFT result in our DFT code's r²SCAN+rVV10, shifted by a fit to the scale of our DFT code's r²SCAN, and partly on a structure that a learned potential relaxed, and DFT didn't."]}, "run_times": {"this_property": ["Our DFT code, r²SCAN single point (27 atoms, 3×3×3 k-mesh): 21 s on 4 vCPUs (AMD EPYC).", "Our DFT code, HSE06 single point with band energies (27 atoms, 3×3×3 k-mesh, bands at 3 k-points): 2.9 min on 16 vCPUs (AMD EPYC).", "Our DFT code, r²SCAN single point with band energies (27 atoms, 48 k-points, bands at 4 k-points): 30 s on 4 vCPUs (AMD EPYC).", "Our DFT code, r²SCAN DFPT Γ-point phonons, permittivity and Born charges with their ground state (27 atoms, 3×3×3 k-mesh, further k-points of its own for the field's response): 7.0 min on 4 vCPUs (Intel Xeon 6975P-C).", "pydefect, finite-size charge corrections, 9 runs: 2 to 5 s each on 4 vCPUs (AMD EPYC), summing to 25 s.", "Its runs, timed or not, include those on the perfect crystal, and any on an element, but not those behind its hull of competing phases."]}}